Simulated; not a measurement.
{"formula": "Gd6FeBi2", "space_group": "P-62m", "property": "surface energy and work function", "of": {"face": "(0 0 0 1)", "terminations": ["Gd3Fe, with Gd3Bi2 at 2.12 Å beneath it as cut", "Gd3Bi2, with Gd3Fe at 2.12 Å beneath it as cut"]}, "method": {"name": "r²SCAN+rVV10 on a slab", "program": "dft", "known_error": "In our r²SCAN tests on four faces of Fe and Ni, work functions were 0.25 to 1.0 eV too low, and Fe's mean surface energy matched measurement; other magnets' are untested."}, "notes": ["The slab was started in the crystal's magnetic order, and no other was tried at the face.", "The surface stress is rough: in our test on one face of a metal, it went from 0.8 to 1.9 N/m with the mesh and the thickness.", "The moments are sizes, for each element's outermost atoms, however deep those lie. Each is within a sphere whose radius is about 0.4 of its atom's shortest bond, so a change in that bond at the face changes the value by that alone.", "The cut breaks 14.9 Gd–Gd (3.64 to 3.67 Å), 9.9 Gd–Bi (3.30 Å) and 5.0 Gd–Fe (2.89 Å) bonds per nm², for the two new faces together.", "The slab's two sides differ, so its energy and stress are their means, and any pair of numbers is in the order of the terminations.", "The values leave out spin–orbit coupling.", "The remaining notes are on the crystal's structure and ground state.", "r²SCAN+rVV10 can give a metal moments that are too large, or that the real one lacks, and can choose the wrong order."], "structure": {"cell": {"a": 8.365, "c": 4.242}, "sites": [["Gd", "3f", 0.4112, 0, 0], ["Gd", "3g", 0.7647, 0, 0.5], ["Fe", "1a", 0, 0, 0], ["Bi", "2d", "1/3", "2/3", 0.5]], "relaxed_in": "r²SCAN+rVV10", "starting_structure": "a measured one from the Crystallography Open Database", "slab": {"atoms": 27, "thickness_A": 12.7, "surface_cell": {"a": 8.37, "b": 8.37, "gamma": 120.0}}}, "values": {"mean_surface_energy_J_per_m2": 1.2, "work_function_eV": [3.12, 3.56], "mean_tensile_surface_stress_averaged_over_directions_N_per_m": 1.1, "outer_atoms_move_out_from_slab_middle_A": [{"Gd": -0.09, "Fe": -0.18}, {"Gd": -0.01, "Bi": 0.04}], "moment_within_spheres_of_topmost_atoms_μB": [{"Gd": 7.73, "Fe": 2.6}, {"Gd": 7.4, "Fe": 2.68}], "their_moment_within_spheres_in_the_crystal_μB": [{"Gd": 7.52, "Fe": 2.78}, {"Gd": 7.43, "Fe": 2.78}]}, "ground_state": {"method": "r²SCAN+rVV10", "program": "dft", "energy_above_hull_meV_per_atom": 0, "magnetic_order": "ferrimagnetic"}, "notes_on_the_results": {"notes": ["The slab is bare and stoichiometric. A learned potential (PET-OMat, with Tb for Gd) chose its cut and starting positions, from which r²SCAN+rVV10 relaxed it, with its middle held. A reconstruction may have been missed, and no other thickness was tried."]}, "run_times": {"this_property": ["The learned potential PET-OMat, first guess at the structure, which DFT may not use (9 atoms): 7 s on 4 vCPUs (AMD EPYC).", "The learned potential PET-OMat, screening and relaxations of candidate slabs, 3 runs (at most 96 atoms): from 25 s (1 face) to 2.8 min (10 faces) on 16 vCPUs, summing to 3.7 min.", "r²SCAN+rVV10 relaxation in a fixed cell, 3 runs (spin-polarised, cell with vacuum): from 2.0 min (18 atoms, 45 k-points, 6 steps) to 3.5 min (27 atoms, 25 k-points, 8 steps) on 16 vCPUs (AMD EPYC), summing to 8.2 min.", "r²SCAN+rVV10 single point, 6 runs (spin-polarised): from 39 s (9 atoms, 784 k-points) to 3.5 min (27 atoms, 52 k-points, cell with vacuum) on 16 vCPUs (AMD EPYC), summing to 11 min.", "Together these used 6.1 vCPU-hours.", "These runs were for 3 cuts of its faces together."]}}